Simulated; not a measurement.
{"formula": "LiPbYS3", "space_group": "C2/m", "property": "electric field gradients and quadrupole couplings", "method": {"name": "r²SCAN", "program": "dft", "known_error": "In our tests on 74 crystals, 83 quadrupole couplings of various elements lay typically 10% from the measured ones, and within 25% four times in five, though small ones can be far off."}, "notes": ["The gradients are for atoms at rest. Vzz is the tensor's principal value of largest size. A coupling is the size of eQVzz/h, for the isotope's tabulated quadrupole moment Q (Stone, IAEA, INDC(NDS)-0833, 2021). A site's number counts its element's sites in the structure's order.", "Spin–orbit coupling is left out, which can move the gradients at and beside Pb. In our tests it moved some heavy elements' by next to nothing, and Bi's in Bi₂Se₃ by over half.", "We haven't compared a gradient at Pb with measurement, so the known error doesn't cover it.", "The remaining notes are on the crystal's structure and ground state.", "Without spin–orbit coupling, the gap in r²SCAN of a compound of Pb, Bi or Po can be far wider than the real one, as it is in PbTe and Bi₂Te₃.", "With spin–orbit coupling a gap in r²SCAN is usually too narrow, so it needn't be nearer the real one than the gap without."], "structure": {"cell": {"a": 16.938, "b": 3.936, "c": 8.351, "beta": 104.03}, "sites": [["Li", "4i", 0.0008, 0, 0.6968], ["Pb", "4i", 0.3675, 0, 0.938], ["Y", "4i", 0.3348, 0, 0.412], ["S", "2a", 0, 0, 0], ["S", "2d", 0, 0.5, 0.5], ["S", "4i", 0.1676, 0, 0.3596], ["S", "4i", 0.172, 0, 0.8136]], "relaxed_in": "r²SCAN", "starting_structure": "a calculated one from the Open Quantum Materials Database"}, "values": {"sites": {"Li": {"Vzz_1e21_V_per_m2": -0.095, "asymmetry": 0.3, "Vzz_axis": "along c (towards a neighbouring S)", "isotope": "7Li", "quadrupole_coupling_size_MHz": 0.092, "highest_NQR_line_MHz": 0.047}, "Pb": {"Vzz_1e21_V_per_m2": 15.2, "asymmetry": 0.11}, "Y": {"Vzz_1e21_V_per_m2": -0.85, "asymmetry": 0.69}, "S1": {"Vzz_1e21_V_per_m2": -5.69, "asymmetry": 0.33, "isotope": "33S", "quadrupole_coupling_size_MHz": 9.55, "highest_NQR_line_MHz": 4.86}, "S2": {"Vzz_1e21_V_per_m2": 0.92, "asymmetry": 0.11, "isotope": "33S", "quadrupole_coupling_size_MHz": 1.55, "highest_NQR_line_MHz": 0.777}, "S3": {"Vzz_1e21_V_per_m2": -1.79, "asymmetry": 0.31, "isotope": "33S", "quadrupole_coupling_size_MHz": 3.01, "highest_NQR_line_MHz": 1.53}, "S4": {"Vzz_1e21_V_per_m2": -0.49, "asymmetry": 0.37, "isotope": "33S", "quadrupole_coupling_size_MHz": 0.823, "highest_NQR_line_MHz": 0.421}}}, "ground_state": {"method": "r²SCAN", "program": "dft", "energy_above_hull_meV_per_atom": 29, "magnetic_order": "none"}, "run_times": {"this_property": ["r²SCAN single point with electric field gradients (12 atoms, 160 k-points): 28 s on 4 vCPUs (Intel Xeon)."]}}